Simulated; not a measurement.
{"formula": "Ta3AuN", "space_group": "Cmcm", "property": "electric field gradients and quadrupole couplings", "method": {"name": "r²SCAN", "program": "dft", "known_error": "These runs use's own PAW data, which differ from the ground state's."}, "notes": ["The gradients are for atoms at rest. Vzz is the tensor's principal value of largest size. A coupling is the size of eQVzz/h, for the isotope's tabulated quadrupole moment Q (Stone, IAEA, INDC(NDS)-0833, 2021). A site's number counts its element's sites in the structure's order.", "Spin–orbit coupling is left out, which can move the gradients at and beside Ta and Au. In our tests it moved some heavy elements' by next to nothing, and Bi's in Bi₂Se₃ by over half."], "caution": "Some of these results are doubtful; see the notes after them.", "values": {"sites": {"Ta1": {"Vzz_1e21_V_per_m2": -16.7, "asymmetry": 0.41, "isotope": "181Ta", "quadrupole_coupling_size_MHz": 1283, "highest_NQR_line_MHz": 270}, "Ta2": {"Vzz_1e21_V_per_m2": 18.0, "asymmetry": 0.16, "isotope": "181Ta", "quadrupole_coupling_size_MHz": 1383, "highest_NQR_line_MHz": 296}, "Au": {"Vzz_1e21_V_per_m2": 32.9, "asymmetry": 0.28, "Vzz_axis": "along a (towards a neighbouring Au)", "isotope": "197Au", "quadrupole_coupling_size_MHz": 435, "highest_NQR_line_MHz": 220}, "N": {"Vzz_1e21_V_per_m2": 0.87, "asymmetry": 0.02, "isotope": "14N", "quadrupole_coupling_size_MHz": 0.43, "highest_NQR_line_MHz": 0.325}}}, "structure": {"cell": {"a": 3.083, "b": 10.954, "c": 8.908}, "sites": [["Ta", "4c", 0, 0.0285, 0.25], ["Ta", "8f", 0, 0.3703, 0.0263], ["Au", "4c", 0, 0.7545, 0.25], ["N", "4a", 0, 0, 0]], "relaxed_in": "r²SCAN", "starting_structure": "a calculated one from the Alexandria database"}, "ground_state": {"method": "r²SCAN", "program": "dft", "energy_above_hull_meV_per_atom": 70, "magnetic_order": "none"}, "notes_on_the_results": {"notes": ["By Löwdin's projections in the DFT code, Au's d orbitals hold 9.44 electrons, and dxy + dx²−y² − (dxz + dyz)/2 − dz² is −0.09, with z along the axis of Vzz. These counts move charge from anions to cations, so they compare only between sites with like neighbours, and to about 0.03 electron. A positive imbalance makes Vzz more positive, but uneven p orbitals, which aren't counted, often outweigh it.", "The gradient at Au is less sure than the known error says. Those of linear gold(I) were 11 to 38% too small, and those of square-planar gold(III) up to 1.9 mm/s off, most of all where the measured one is near zero.", "At Ta1, Ta2 and N, a coarser mesh of k-points may change the gradient by up to a quarter, or by 0.04 × 10²¹ V/m² where it is small."]}, "run_times": {"this_property": ["r²SCAN single point with electric field gradients (10 atoms, 2,880 k-points): 4.0 min on 4 vCPUs (Intel Xeon).", "r²SCAN single point with electric field gradients on a coarser k-mesh as a check (10 atoms, 1,500 k-points): 2.4 min on 4 vCPUs (Intel Xeon).", "r²SCAN single point (10 atoms, 648 k-points): 36 s on 4 vCPUs (AMD EPYC).", "Together these used 28 vCPU-minutes."]}}